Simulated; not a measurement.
{"formula": "Co2GeO4", "space_group": "Fd-3m", "property": "refractive index and optical absorption", "method": {"name": "r²SCAN+U by independent particles, moved to HSE06's gap, without excitons, local fields, phonons or spin–orbit coupling", "program": "dft", "known_error": "We have no test on magnets, and in our tests on 54 other crystals with direct gaps over 1.2 eV, it missed the refractive index measured below the gap by 3% on average."}, "notes": ["In a magnet one shift for all transitions is crude, and those within an ion's own shell, which colour many such crystals, are missing. Its magnetic order, with its orbitals, has less symmetry than the given structure, and so adds to any difference between polarisations. Domains, or warmth, would average that part out.", "The onsets share the error of HSE06's gap. In our tests on 44 magnetic insulators of 3d metals, HSE06 missed the measured gap, mostly an edge of absorption, by 0.7 eV on average, and was usually too wide.", "The remaining notes are on the crystal's structure and ground state.", "In our tests on oxides, the gap in r²SCAN with a U missed measured ones by 0.5 eV on average, and was about as often too wide as too narrow.", "r²SCAN+U can choose the wrong magnetic order, or give one to a crystal that really has none."], "caution": "Some of these results are doubtful; see the notes after them.", "values": {"refractive_index_at_long_wavelengths": 1.99, "electronic_permittivity": 3.96, "refractive_index_at_589_nm": 2.03, "abbe_number": 30, "onset_of_direct_absorption_at_1_per_μm_eV": 4.09, "onset_above_band_gap_eV": 0.79, "onset_of_direct_absorption_at_10_per_μm_eV": 4.59, "direct_absorption_at_589_nm_per_μm": 0, "efficiency_of_an_ideal_solar_cell_0.5_μm_thick_by_direct_absorption_percent": 0.1}, "structure": {"origin_choice": 2, "cell": {"a": 8.335}, "sites": [["Co", "16c", 0, 0, 0], ["Ge", "8b", 0.375, 0.375, 0.375], ["O", "32e", 0.2517, 0.2517, 0.2517]], "relaxed_in": "r²SCAN+U (U = 2.3 eV on Co)", "starting_structure": "a calculated one from the Materials Project"}, "measured": ["The measured optical gap is 3.16 eV, at an unstated temperature, by diffuse reflectance spectroscopy, taken here to be of the form with space group Fd-3m (Pramanik et al., Physical Review B, 2019).", "A measured optical gap includes the effect of vibrations, which usually narrow it, by as much as 1 eV in the widest gaps. The exciton's binding lowers it too, and only some calculations include that. It can lie above a calculated one where the gap is indirect or forbidden, or where it is read from a Tauc plot, which depends on the kind of transition that is assumed."], "ground_state": {"method": "r²SCAN+U", "program": "dft", "energy_above_hull_meV_per_atom": 0, "magnetic_order": "antiferromagnetic"}, "notes_on_the_results": {"notes": ["Every transition is moved up by 0.99 eV, which makes the least direct gap 3.31 eV, as in HSE06. That is also its band gap, to within 0.02 eV.", "The transition across r²SCAN+U's least direct gap is forbidden or nearly so: its Kane energy 2|p|²/m is under 0.01 eV. The first transition at that point whose mean Kane energy is 1 eV or more lies 1.74 eV higher.", "Direct absorption that is under 1 per μm, but can still matter in a thick piece, begins at the least direct gap of 3.31 eV.", "Some polarisation reaches 1 per μm at 4.00 eV, and at 4.19 eV all of them do, a spread of 0.20 eV.", "Up to 10 eV, the mean ε₂, smoothed, has peaks of 3.1 at 5.9 eV, 3.1 at 7.5 eV and 3.4 at 9.3 eV.", "The order of its spins splits polarisations that the given structure makes alike, so the spread of the onsets is unsure, and the birefringence may owe something to that order.", "The remaining notes are on the crystal's structure and ground state.", "One compound that might be among its lowest competing phases, Co₂₉Ge₁₃O₅₆ (from the Materials Project, space group R3, with 98 atoms in its primitive cell), went uncalculated, so the energy above the hull may be too low."]}, "run_times": {"this_property": ["HSE06 single point with band energies (28 atoms, 24 k-points, bands at 1 k-point, spin-polarised): 31 min on 16 vCPUs (AMD EPYC).", "r²SCAN+U single point with independent-particle optics, 2 runs (28 atoms, 192 k-points, spin-polarised): 4.0 min (1 k-point for the optics, 77 empty bands) and 79 min (110 empty bands) on 16 vCPUs (AMD EPYC).", "Together these used 30 vCPU-hours."]}}